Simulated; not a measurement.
{"formula": "Ba2Fe(HP2O7)(P2O7)", "space_group": "P1", "property": "band gap", "method": {"name": "HSE06, without phonons or spin–orbit coupling", "program": "dft", "known_error": "In our tests on 44 magnetic insulators of 3d metals, HSE06 missed the measured gap, mostly an edge of absorption, by 0.7 eV on average, and was usually too wide."}, "notes": ["The least direct gap is taken within one spin.", "HSE06's band edges were sought on its k-mesh, at points where the ground state's bands lie at or near their edges, and where its own levels pointed to a narrower gap. So a place that symmetry doesn't fix is usually taken from those bands, and is only rough.", "Excitations within a partly filled d shell can absorb light far below this gap.", "Coordinates of k are in the reciprocal axes of the conventional cell.", "The remaining notes are on the crystal's structure and ground state.", "r²SCAN+U can choose the wrong magnetic order, or give one to a crystal that really has none."], "caution": "The crystal's structure or ground state is in some doubt; see the notes after the results.", "structure": {"cell": {"a": 4.843, "b": 7.591, "c": 8.648, "alpha": 108.15, "beta": 97.32, "gamma": 105.78}, "sites": [["Ba", "1a", 0, 0, 0], ["Ba", "1a", 0.2981, 0.9473, 0.4812], ["Fe", "1a", 0.1435, 0.4686, 0.7335], ["H", "1a", 0.1795, 0.4936, 0.2275], ["P", "1a", 0.5316, 0.6401, 0.1096], ["P", "1a", 0.599, 0.283, 0.8776], ["P", "1a", 0.6937, 0.6537, 0.5942], ["P", "1a", 0.7669, 0.2935, 0.3585], ["O", "1a", 0.3137, 0.6248, 0.2269], ["O", "1a", 0.3702, 0.6024, 0.6014], ["O", "1a", 0.4083, 0.3064, 0.7353], ["O", "1a", 0.4058, 0.6762, 0.9562], ["O", "1a", 0.4704, 0.1371, 0.2709], ["O", "1a", 0.4876, 0.0778, 0.8786], ["O", "1a", 0.5587, 0.4248, 0.05], ["O", "1a", 0.7249, 0.5082, 0.4232], ["O", "1a", 0.8043, 0.8583, 0.5908], ["O", "1a", 0.8211, 0.7954, 0.2052], ["O", "1a", 0.8873, 0.2615, 0.5181], ["O", "1a", 0.8855, 0.634, 0.739], ["O", "1a", 0.9239, 0.3408, 0.8756], ["O", "1a", 0.9796, 0.3128, 0.2463]], "relaxed_in": "r²SCAN+U (U = 2.5 eV on Fe)", "starting_structure": "a calculated one from the Alexandria database"}, "values": {"band_gap_eV": 4.02, "gap_type": "between opposite spins", "valence_top_at": "zone-boundary point k = (0, 0.5, −0.5)", "conduction_bottom_at": "zone-boundary point k = (0.5, −0.5, 0.5)", "least_direct_gap_eV": 4.18, "least_direct_gap_at": "near k = (−0.47, 0.52, 0.13)", "sizes_of_the_largest_moments_within_atomic_spheres_μB": {"Fe": 4.11}}, "ground_state": {"method": "r²SCAN+U", "program": "dft", "energy_above_hull_meV_per_atom": 0, "band_gap_eV": 2.91, "magnetic_order": "ferromagnetic", "kind_of_order_is_decided_in_this_method": false}, "notes_on_the_results": {"notes": ["The valence top is in the majority spin, and the conduction bottom in the other.", "The remaining notes are on the crystal's structure and ground state.", "The magnetic order is undecided, since the lowest states are too close to rank with confidence.", "The gap depends on the order: in r²SCAN+U and on the same k-points, another state, with opposed spins and no net moment, has a gap that is 0.05 eV wider."]}, "run_times": {"this_property": ["HSE06 single point with band energies (22 atoms, 32 k-points, bands at 3 k-points, spin-polarised): 88 s on 16 vCPUs (Intel Xeon)."]}}